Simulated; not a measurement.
{"formula": "Na6O(SO4)2", "space_group": "Fm-3m", "property": "phonon spectrum", "method": {"name": "harmonic phonons by finite displacements in r²SCAN", "program": "The DFT code for the forces and phonopy 4.13 for the interpolation, with our own scripts for the force constants and sums", "known_error": "In our tests of r²SCAN on insulators without moments, the highest optical frequency at Γ, without any longitudinal shift, was typically 1.3% from the measured one (91 crystals) and the entropy at 298 K 1.2% (62), with nine in ten within about 6 and 4%, but one soft polar mode was 30% too low."}, "notes": ["The force constants are from frozen waves at 6 distinct wavevectors, on a superlattice that is at least 19 Å across.", "The LO–TO splitting is from Born charges and ε∞ found by perturbation theory with r²SCAN.", "The optical frequencies at Γ are without the shift of the longitudinal modes.", "The sums over the modes are given whether or not the crystal survives to each temperature, and leave out anharmonicity and thermal expansion.", "An instability between the calculated wavevectors could be missed, as could a weak one to a uniform strain.", "The Debye temperature is that of a Debye spectrum with the same mean frequency, and can lie far from the usual one, which rests on the sound waves.", "The dispersion's lines are in the reciprocal axes of the conventional cell, and run from Γ up to the wave that doubles the primitive cell. A point with * is interpolated, which is least sure for the lowest branches, and can make a real mode imaginary. At ζ = 0 the longitudinal modes have their shift for that direction.", "The remaining notes are on the crystal's structure and ground state.", "The gap in r²SCAN is typically 20 to 30% too narrow, by our tests."], "structure": {"cell": {"a": 9.627}, "sites": [["Na", "24e", 0.2367, 0, 0], ["S", "8c", 0.25, 0.25, 0.25], ["O", "4a", 0, 0, 0], ["O", "32f", 0.3389, 0.3389, 0.3389]], "relaxed_in": "r²SCAN", "starting_structure": "a calculated one from the Materials Project"}, "values": {"has_imaginary_modes": false, "highest_frequency_cm-1": 1202, "optical_frequencies_at_gamma_cm-1": [49, 49, 49, 138, 138, 138, 139, 139, 139, 179, 179, 179, 193, 193, 193, 200, 200, 218, 218, 218, 229, 229, 229, 230, 230, 230, 292, 359, 359, 359, 451, 451, 477, 477, 611, 611, 611, 618, 618, 618, 984, 989, 1116, 1116, 1116, 1133, 1133, 1133], "highest_longitudinal_frequency_at_gamma_cm-1": 1191, "frequencies_at_zone_boundary_cm-1": {"L": [73, 73, 78, 107, 107, 120, 138, 138, 138, 152, 156, 156, 169, 169, 171, 176, 176, 191, 191, 199, 215, 215, 216, 223, 223, 229, 229, 248, 248, 278, 357, 357, 383, 464, 464, 464, 464, 614, 614, 615, 615, 617, 624, 986, 986, 1111, 1111, 1120, 1138, 1138, 1185], "X": [86, 86, 110, 111, 111, 126, 126, 126, 144, 150, 150, 163, 168, 174, 175, 175, 176, 185, 185, 199, 199, 214, 214, 227, 234, 235, 235, 236, 244, 277, 359, 359, 382, 453, 468, 473, 474, 605, 608, 608, 620, 620, 628, 986, 987, 1089, 1106, 1106, 1144, 1144, 1202]}, "dispersion_cm-1": {"(ζ, 0, 0)": {"ζ = 0": [0, 0, 0, 49, 49, 49, 138, 138, 138, 139, 139, 139, 179, 179, 193, 193, 193, 195, 200, 200, 218, 218, 218, 229, 229, 230, 230, 230, 264, 292, 359, 359, 395, 451, 451, 477, 477, 611, 611, 618, 618, 618, 623, 984, 989, 1116, 1116, 1116, 1133, 1133, 1191], "ζ = 1/2": [50, 50, 82, 88, 88, 96, 131, 131, 131, 143, 143, 152, 177, 177, 177, 189, 192, 195, 195, 205, 205, 220, 223, 224, 224, 230, 230, 233, 250, 286, 359, 359, 389, 452, 459, 475, 475, 609, 609, 612, 619, 619, 626, 985, 988, 1103, 1110, 1110, 1139, 1139, 1196], "ζ = 1": [86, 86, 110, 111, 111, 126, 126, 126, 144, 150, 150, 163, 168, 174, 175, 175, 176, 185, 185, 199, 199, 214, 214, 227, 234, 235, 235, 236, 244, 277, 359, 359, 382, 453, 468, 473, 474, 605, 608, 608, 620, 620, 628, 986, 987, 1089, 1106, 1106, 1144, 1144, 1202]}, "(ζ, ζ, 0)": {"ζ = 0": [0, 0, 0, 49, 49, 49, 138, 138, 138, 139, 139, 139, 179, 179, 193, 193, 193, 195, 200, 200, 218, 218, 218, 229, 229, 230, 230, 230, 264, 292, 359, 359, 395, 451, 451, 477, 477, 611, 611, 618, 618, 618, 623, 984, 989, 1116, 1116, 1116, 1133, 1133, 1191], "ζ = 1/2": [69, 75, 84, 108, 120, 120, 123, 132, 137, 137, 139, 166, 170, 172, 176, 180, 190, 194, 196, 199, 203, 216, 216, 220, 221, 226, 235, 238, 256, 281, 357, 364, 380, 458, 463, 465, 473, 608, 613, 615, 616, 619, 626, 986, 987, 1097, 1111, 1132, 1133, 1138, 1190], "ζ = 1": [86, 86, 110, 111, 111, 126, 126, 126, 144, 150, 150, 163, 168, 174, 175, 175, 176, 185, 185, 199, 199, 214, 214, 227, 234, 235, 235, 236, 244, 277, 359, 359, 382, 453, 468, 473, 474, 605, 608, 608, 620, 620, 628, 986, 987, 1089, 1106, 1106, 1144, 1144, 1202]}, "(ζ, ζ, ζ)": {"ζ = 0": [0, 0, 0, 49, 49, 49, 138, 138, 138, 139, 139, 139, 179, 179, 193, 193, 193, 195, 200, 200, 218, 218, 218, 229, 229, 230, 230, 230, 264, 292, 359, 359, 395, 451, 451, 477, 477, 611, 611, 618, 618, 618, 623, 984, 989, 1116, 1116, 1116, 1133, 1133, 1191], "ζ = 1/4*": [45, 45, 62, 82, 85, 85, 131, 133, 133, 148, 148, 149, 174, 174, 193, 193, 195, 195, 195, 196, 214, 214, 217, 226, 226, 228, 229, 229, 258, 287, 358, 358, 390, 455, 455, 473, 473, 612, 612, 617, 617, 617, 625, 984, 988, 1113, 1113, 1117, 1136, 1136, 1188], "ζ = 1/2": [73, 73, 78, 107, 107, 120, 138, 138, 138, 152, 156, 156, 169, 169, 171, 176, 176, 191, 191, 199, 215, 215, 216, 223, 223, 229, 229, 248, 248, 278, 357, 357, 383, 464, 464, 464, 464, 614, 614, 615, 615, 617, 624, 986, 986, 1111, 1111, 1120, 1138, 1138, 1185]}}, "density_of_states": {"bin_width_cm-1": 100, "percent_of_modes": [7, 33, 20, 6, 8, 0, 12, 0, 0, 4, 1, 10, 0]}, "mean_frequency_cm-1": 404, "mean_frequency_by_element_cm-1": {"Na": 197, "S": 682, "O": 481}, "debye_temperature_of_the_mean_frequency_K": 776, "widest_gap_cm-1": 355, "branch_groups": [{"branches": 29, "range_cm-1": [0, 265], "kinetic_energy_percent": {"Na": 57, "O": 36}}, {"branches": 1, "range_cm-1": [276, 292], "kinetic_energy_percent": {"Na": 94}}, {"branches": 3, "range_cm-1": [357, 395], "kinetic_energy_percent": {"O": 81, "Na": 19}}, {"branches": 4, "range_cm-1": [451, 477], "kinetic_energy_percent": {"O": 99}}, {"branches": 6, "range_cm-1": [605, 629], "kinetic_energy_percent": {"O": 79, "S": 20}}, {"branches": 2, "range_cm-1": [984, 989], "kinetic_energy_percent": {"O": 100}}, {"branches": 5, "range_cm-1": [1089, 1150], "kinetic_energy_percent": {"O": 55, "S": 45}}, {"branches": 1, "range_cm-1": [1185, 1202], "kinetic_energy_percent": {"O": 55, "S": 45}}], "zero_point_energy_meV_per_atom": 75.2, "vibrational_free_energy_meV_per_atom": {"50 K": 75, "100 K": 73, "200 K": 63, "298 K": 45, "600 K": -45, "1000 K": -218}, "vibrational_entropy_J_per_K_mol_atoms": {"50 K": 1.4, "100 K": 5.7, "200 K": 14.3, "298 K": 21.0, "600 K": 35.3, "1000 K": 47.1}, "isochoric_heat_capacity_J_per_K_mol_atoms": {"50 K": 3.4, "100 K": 9.3, "200 K": 15.3, "298 K": 18.3, "600 K": 22.3, "1000 K": 23.8}, "isochoric_specific_heat_at_298_K_J_per_g_K": 0.897, "mean_on_site_force_constant_N_per_m": {"Na": 58, "S": 1248, "O": 330}, "rms_displacement_along_one_axis_at_298_K_Å": {"Na": 0.119, "S": 0.089, "O": 0.119}, "rms_displacement_along_one_axis_at_0_K_Å": {"Na": 0.065, "S": 0.044, "O": 0.065}}, "ground_state": {"method": "r²SCAN", "program": "dft", "energy_above_hull_meV_per_atom": 0, "magnetic_order": "none"}, "notes_on_the_results": {"notes": ["The zone's boundary is listed only where a wave doubles the cell. The softest mode there has 45% of its kinetic energy on Na, 39% on O and 17% on S, and moves the atoms mostly across the wavevector."]}, "run_times": {"this_property": ["r²SCAN single point, 5 runs (17 atoms, 4×4×4 k-mesh): 9 to 20 s each on 4 vCPUs (AMD EPYC), summing to 87 s.", "r²SCAN single point, 29 runs: from 11 s (34 atoms, 32 k-points) to 36 s (68 atoms, 16 k-points) on 16 vCPUs (AMD EPYC), summing to 11 min.", "r²SCAN DFPT permittivity and Born charges with their ground state (17 atoms, 4×4×4 k-mesh, further k-points of its own for the field's response): 14 s on 16 vCPUs (AMD EPYC).", "phonopy, phonon spectrum and thermal properties from given force constants (17 atoms): 5 s on 4 vCPUs (AMD EPYC).", "phonopy, phonon density of states from given force constants (17 atoms): 4 s on 4 vCPUs (AMD EPYC).", "phonopy, phonon dispersion from given force constants (17 atoms): 3 s on 4 vCPUs (AMD EPYC).", "Together these used 3.1 vCPU-hours."]}}